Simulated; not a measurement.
{"formula": "SrTiSiO5", "space_group": "C2/c", "property": "point defect", "of": {"defect": "Al on Si's site"}, "method": {"name": "r²SCAN supercell at one k-point, searched from several starting structures in PBEsol, relaxed in VASP, given its energies by single points in our DFT code, corrected for its size, and set against HSE06's band edges", "program": "VASP 6.6.1 for the supercells' structures, with our DFT code for their energies, our DFT code for the band edges and the permittivity, and pydefect 0.10.1 for the correction", "known_error": "Twenty-four acceptors' levels were 0.26 eV from measured ones on average, and mostly too deep, and localised holes were up to 0.8 eV too deep; formation energies were 0.5 eV off for Schottky and Frenkel pairs, nearly all in halides, and a like calculation of neutral oxygen vacancies was 0.8 eV off. All those tests but the oxygen vacancies' had VASP's energies for the supercells, and not our DFT code's. The cells weren't relaxed again in our DFT code, which would usually change the energies only slightly. A capture's relaxation and emission peak are more sensitive to that."}, "notes": ["Charges from +3 to −1 were calculated, in a supercell of 80 atoms whose images lie 10.0 Å apart. There, at one mean-value k-point, away from Γ, VASP relaxed 16 defect structures with PBEsol, and then, with r²SCAN, the best at each charge that the defect held. A relaxation stops, often at its first step in the second functional, once it is predicted to gain under 4 meV more in the first or 8 meV in the second, and that gain is counted. One that runs out of steps may have up to 50 meV left. The size correction (after Kumagai and Oba) uses a static permittivity of 15 to over 200 by axis.", "The remaining notes are on the crystal's structure and ground state.", "In a wide-gap oxide of Ti, V, Nb, Ta, Mo or W, the gap in r²SCAN is typically 0 to 15% below the measured edge of absorption, by our tests."], "caution": "Some of these results are doubtful; see the notes after them.", "values": {"host_band_gap_eV": 4.52, "stable_charges": [3, 0, -1], "transition_levels": [{"charges": "+3/0", "above_valence_band_eV": 0.95, "below_conduction_band_eV": 3.57}, {"charges": "0/-1", "above_valence_band_eV": 1.09, "below_conduction_band_eV": 3.43, "kind": "hole localised at the defect"}], "formation_energy_with_fermi_level_at_valence_band_top_eV": {"+3": null, "+2": null, "+1": null, "0": 1.91, "-1": 3.0}, "formation_energy_with_fermi_level_in_mid_gap_eV": 0.74, "growth_for_these_energies": {"favours_the_defect": "most", "chemical_potentials_from_elements_at_0_K_eV": {"Al": -6.76, "Si": -7.01}, "in_equilibrium_with": ["O₂ gas at 1000 K and 1 bar", "solid SrSiO₃ from the Materials Project", "solid Sr₄Ti₅Si₄O₂₂ from the Materials Project", "solid SrTiO₃ from the Materials Project", "solid SrAl₂Si₂O₈ from the Materials Project"]}, "unpaired_electrons": {"+3": null, "0": 1, "-1": 0}, "capture_of_a_carrier": {"charge_before": 0, "captures": "electron", "zero_phonon_line_eV": 3.43, "relaxation_energy_eV": 1.47, "mean_phonon_energy_meV": 64, "huang_rhys_factor": 23.2, "classical_barrier_to_nonradiative_capture_eV": 0.65, "emission_peak_if_radiative_eV": 1.95, "emission_width_at_300_K_eV": 0.79}}, "structure": {"cell": {"a": 6.701, "b": 8.917, "c": 7.115, "beta": 113.64}, "sites": [["Sr", "4e", 0, 0.3314, 0.25], ["Ti", "4a", 0, 0, 0], ["Si", "4e", 0, 0.6858, 0.25], ["O", "4e", 0, 0.0611, 0.25], ["O", "8f", 0.0929, 0.2091, 0.6133], ["O", "8f", 0.1892, 0.4262, 0.9047]], "relaxed_in": "r²SCAN", "starting_structure": "a calculated one from the Alexandria database"}, "ground_state": {"method": "r²SCAN", "program": "our DFT code", "energy_above_hull_meV_per_atom": 4, "magnetic_order": "none"}, "notes_on_the_results": {"notes": ["Aligned by the mean electrostatic potential, HSE06's valence-band top lies 0.75 eV below r²SCAN's, and its conduction-band bottom 0.45 eV above r²SCAN's, whose gap is 3.31 eV with the supercell's settings. Unless it is said below, a deep level stays put while those edges move, so its depth changes by that edge's shift.", "The formation energies and levels are from single points in our DFT code with r²SCAN, at the same k-point, on the structures that VASP relaxed: the perfect cell's and the defect's at charges of +3, +2, +1, 0 and −1, and also as the trapped hole distorts it. The elements' energies are our DFT code's too, as the chemical potentials are. The structures, the spins, the orbitals that decide which states count and the relaxation that follows a capture are VASP's. So are r²SCAN's own gap and band edges above, and the energy by which the perfect crystal traps a carrier, which therefore compares only roughly with the energies here.", "The level (+3/0) takes more than one electron at once, but a charge between may be stable, so a negative U isn't shown. At the level (0/−1) the hole is localised on a pair of O that were 2.73 Å apart. Its energy is taken from the orbital that it empties, in the distorted cell with that orbital filled, since r²SCAN would spread it out, and moves with the valence-band top from r²SCAN to HSE06.", "At a charge of −1, it has 4 O at 1.76 Å, where Si had 4 O at 1.64 Å. At a charge of +3, with two unpaired electrons and 64% of the atoms' spin on two O, it has 4 O at 1.72 to 1.84 Å, where Si had 4 O at 1.64 Å (of which 1 O is now 2.31 Å away), and lies 1.2 Å off the site, and one O atom has moved 1.4 Å off its site, and two O have formed a bond of 1.36 Å. At a charge of 0 the defect has the localised hole. It is shared by two O, which close from 2.73 to 2.33 Å and hold 53% and 32% of its orbital.", "These energies put the crystal 4 meV per atom above its competing phases of other formulas, which is within the functional's error, so it is taken as level with them, which narrows the chemical potentials' range or fixes them.", "At a charge of 0 the defect can capture an electron from the conduction-band bottom, which frees 3.43 eV. The atoms then move, by 2.8 amu^½ Å in mass-weighted distance, and give 1.47 eV to phonons, so the emission peaks at 1.95 eV. Of that relaxation, 0.39 eV is the correction for the cell's size, mostly for the ions' polarisation beyond it. The motion and its forces are only those within the cell. By the forces that set off that motion, the phonons' mean energy is 64 meV, and so the Huang–Rhys factor is 23. That makes the band 0.72 eV wide at half its height in the cold, and 0.79 eV at 300 K. The two states' parabolas cross 0.65 eV up, which is the classical barrier to capture without light. Any error in HSE06's gap passes into these energies. Stiff modes rule the phonons' mean energy, so the Huang–Rhys factor is a lower bound. The electron is taken from its band's edge, though by this method it first traps itself in this crystal, by 0.64 eV, which would lower the zero-phonon line by as much. In our tests in GaN, this method's emission peaks were 0.15 to 0.9 eV too low.", "By this method a hole also traps itself in the perfect crystal, by 0.89 eV, so no more than the rest of its depth binds it to the defect.", "O₂ is taken as no richer than at 1000 K and 1 bar, and all else is at 0 K. With the Fermi level near enough to the valence-band top, or less than 1.52 eV below the conduction-band bottom, its energy is below zero, so it would form until it had pushed the Fermi level back.", "By this method, the last hole at a charge of +3 is bound hardly more deeply, if at all, than one that traps itself in the perfect crystal, which gains 0.89 eV with its self-interaction avoided. So it may belong or pass to the host, and that charge may not be stable. Each charge's spin was chosen at a k-point that splits degenerate levels, and in PBEsol unless another came close there, so a higher one may be the true one. Only the nearest neighbours are listed, so longer bonds may be left out. In such a compound of Ti, HSE06's gap may be too wide as well as too narrow, and the levels' depths err with it. The edges' error also passes into the formation energies of charged states, and of those with a shallow or localised carrier.", "With two or more holes, this defect may have a lower structure than the search found, since two O atoms can then bond, and not every pair was tried. So the values that this is likeliest to change aren't given, and the others are for the structures that were found."]}, "run_times": {"this_property": ["Our DFT code, r²SCAN single point (16 atoms, 48 k-points): 9 s on 4 vCPUs (AMD EPYC).", "Our DFT code, HSE06 single point with band energies (16 atoms, 30 k-points, bands at 5 k-points): 71 s on 16 vCPUs (AMD EPYC).", "Our DFT code, r²SCAN single point with band energies (16 atoms, 120 k-points, bands at 4 k-points): 14 s on 4 vCPUs (AMD EPYC).", "Our DFT code, r²SCAN DFPT Γ-point phonons, permittivity and Born charges with their ground state (16 atoms, 48 k-points, further k-points of its own for the field's response): 31 s on 16 vCPUs (AMD EPYC).", "Our DFT code, r²SCAN DFPT Γ-point phonons with their ground state (16 atoms, 192 k-points): 63 s on 16 vCPUs (AMD EPYC).", "pydefect, finite-size charge corrections, 24 runs: 2 to 5 s each on 4 vCPUs, summing to 76 s.", "Our DFT code, r²SCAN single point, 7 runs (80 atoms, 1 k-point): from 31 s to 59 s (spin-polarised, charged cell) on 4 vCPUs (Intel Xeon), summing to 5.0 min.", "Our DFT code, r²SCAN single point with band energies (16 atoms, 120 k-points, bands at 15 k-points): 21 s on 4 vCPUs (Intel Xeon).", "Its runs, timed or not, include those on the perfect crystal, and any on an element, but not those behind its hull of competing phases."]}}